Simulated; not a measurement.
{"formula": "NaLi2Sc3S6", "space_group": "C2/m", "property": "band gap", "method": {"name": "HSE06, without phonons or spin–orbit coupling, but for the values that name the coupling", "program": "dft", "known_error": "In our tests on 150 semiconductors to which it gave 1 to 4 eV, HSE06 missed the measured gap by 0.3 eV on average, and was up to about 1 eV too narrow in ionic ones."}, "notes": ["HSE06's band edges were sought on its k-mesh, at points where the ground state's bands lie at or near their edges, and where its own levels pointed to a narrower gap. So a place that symmetry doesn't fix is usually taken from those bands, and is only rough.", "Coordinates of k are in the reciprocal axes of the conventional cell."], "structure": {"cell": {"a": 16.499, "b": 3.72, "c": 7.589, "beta": 104.89}, "sites": [["Na", "2a", 0, 0, 0], ["Li", "4i", 0.331, 0, 0.6627], ["Sc", "2c", 0, 0, 0.5], ["Sc", "4i", 0.3328, 0, 0.1683], ["S", "4i", 0.1637, 0, 0.5908], ["S", "4i", 0.1725, 0, 0.075], ["S", "4i", 0.4958, 0, 0.2655]], "relaxed_in": "r²SCAN", "starting_structure": "a calculated one from the Alexandria database"}, "values": {"band_gap_eV": 2.61, "gap_type": "indirect", "valence_top_at": "Γ", "conduction_bottom_at": "zone-boundary point k = (1, 0, 0)", "least_direct_gap_eV": 2.8, "least_direct_gap_at": "near k = (0.19, 0, 0)", "band_gap_with_spin_orbit_eV": 2.58}, "ground_state": {"method": "r²SCAN", "program": "dft", "energy_above_hull_meV_per_atom": 10, "band_gap_eV": 1.95, "magnetic_order": "none"}, "notes_on_the_results": {"notes": ["The gap with spin–orbit coupling is HSE06's, less the 0.03 eV that the coupling takes from the gap in r²SCAN on this structure."]}, "run_times": {"this_property": ["HSE06 single point with band energies (12 atoms, 36 k-points, bands at 5 k-points): 17 s on 16 vCPUs (Intel Xeon).", "r²SCAN+SOC single point with band energies (12 atoms, 36 k-points, with a search for the band edges over many further k-points): 10 s on 16 vCPUs (Intel Xeon).", "Together these used 7.2 vCPU-minutes.", "Of these, the runs added for a study of the band edges with spin–orbit coupling (methods run: r²SCAN+SOC) used 2.7 vCPU-minutes.", "A calculation may also rest on runs that weren't added for it."]}}